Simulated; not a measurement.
{"formula": "YTa3N6", "space_group": "P2_1/m", "property": "spin–orbit splittings at the band edges", "method": {"name": "r²SCAN with spin–orbit coupling", "program": "dft", "known_error": "In our tests on 11 semiconductors with no atom heavier than tellurium, r²SCAN's split-off energies were typically 5% under the measured ones (in Carrier and Wei, arXiv:cond-mat/0403409), while its gaps are usually too narrow, and its spin splittings have had only one test against measurement (Sakano et al., arXiv:1205.3005)."}, "notes": ["The bands, and so the gap, were made self-consistent with spin–orbit coupling, with no atom moved.", "The crystal has an inversion, which with time reversal keeps every level twofold, so no band's spins are split.", "Coordinates of k are in the reciprocal axes of the conventional cell."], "values": {"r²SCAN_gap_without_the_coupling_eV": 0.84, "r²SCAN_gap_with_the_coupling_eV": 0.82, "valence_top_at": "Γ", "conduction_bottom_at": "near k = (0.08, 0, −0.17)", "valence_spin_splitting_meV": 0, "valence_spin_splitting_coefficient_α_eV_Å": 0, "conduction_spin_splitting_meV": 0, "conduction_spin_splitting_coefficient_α_eV_Å": 0}, "structure": {"cell": {"a": 8.531, "b": 3.151, "c": 8.862, "beta": 107.64}, "sites": [["Y", "2e", 0.0761, 0.25, 0.1959], ["Ta", "2e", 0.1641, 0.25, 0.5853], ["Ta", "2e", 0.4849, 0.25, 0.3273], ["Ta", "2e", 0.6807, 0.25, 0.0098], ["N", "2e", 0.1389, 0.25, 0.9496], ["N", "2e", 0.3866, 0.25, 0.5332], ["N", "2e", 0.4719, 0.25, 0.0956], ["N", "2e", 0.6928, 0.25, 0.767], ["N", "2e", 0.7542, 0.25, 0.2732], ["N", "2e", 0.9259, 0.25, 0.5918]], "relaxed_in": "r²SCAN", "starting_structure": "a calculated one from the Alexandria database"}, "ground_state": {"method": "r²SCAN", "program": "dft", "energy_above_hull_meV_per_atom": 58, "magnetic_order": "none"}, "notes_on_the_results": {"notes": ["Without the coupling, neither edge is a threefold level that lies clear of the other bands, so no split-off energy is given.", "The remaining notes are on the crystal's structure and ground state.", "At its size, the gap in r²SCAN is typically 20 to 40% too narrow, by our tests, and can be under half the real one."]}, "run_times": {"this_property": ["r²SCAN+SOC single point with band energies (20 atoms, 70 k-points, with a search for the band edges over many further k-points): 20 s on 16 vCPUs (AMD EPYC)."]}}